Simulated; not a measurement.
{"formula": "Ba12MgAg6", "space_group": "Im-3", "property": "relaxed structure and formation energy", "method": {"name": "r²SCAN", "program": "dft", "known_error": "On alloys and other crystals with few anions or none in our tests, it missed measured formation enthalpies by 0.05 eV per atom and volumes by 1.5% on average. Its competing phases and elements may have used any of our builds. Put on one zero, their energies agreed within 0.13 meV per atom in nine of ten, but about one magnetic run in fifty ended in another state."}, "notes": ["A learned potential took the relaxation's first steps, and DFT finished it. No distortion of lower symmetry was looked for, except any that an order of spins or orbitals brings, so the crystal may be unstable against one.", "The hull is built from a list of measured and predicted phases of these elements, in the same method. Most of those were relaxed by a learned potential and then loosely by DFT, which in a few left the potential's cell as it was.", "In our tests the cohesive energies of 22 transition metals missed by 0.4 eV per atom on average, and a compound carries its elements' errors in proportion.", "The states at the Fermi level are averaged over about 0.1 eV.", "The formation energy is relative to bcc Ba, hcp Mg and fcc Ag.", "Our list of phases has no other structure of this formula, so none was compared.", "r²SCAN can give a metal moments that are too large, or that the real one lacks, and can choose the wrong order."], "structure": {"cell": {"a": 11.927}, "sites": [["Ba", "24g", 0, 0.1812, 0.3049], ["Mg", "2a", 0, 0, 0], ["Ag", "12e", 0.1194, 0, 0.5]], "relaxed_in": "r²SCAN", "before_relaxation": {"source": "a calculated one from the Alexandria database", "space_group": "Im-3", "cell": {"a": 11.945}, "sites": [["Ba", "24g", 0, 0.1829, 0.3009], ["Mg", "2a", 0, 0, 0], ["Ag", "12e", 0.1197, 0, 0.5]]}}, "values": {"formation_energy_eV_per_atom": -0.167, "energy_above_hull_meV_per_atom": 9, "cohesive_energy_eV_per_atom": 2.45, "band_gap_eV": 0.0, "states_at_fermi_level_per_eV_per_atom": 1.0, "unenhanced_sommerfeld_coefficient_mJ_per_K2_per_mol_of_atoms": 2.36, "density_g_per_cm3": 4.54, "volume_Å3_per_atom": 44.65, "magnetic_order": "ferromagnetic", "kind_of_order_is_decided_in_this_method": true, "net_moment_μB_per_formula_unit": 2.14, "dimensions_of_bonding": 3, "is_polar": false, "nearest_neighbours_Å": {"Ag–Ag": 2.85, "Ba–Ag": 3.33, "Ba–Mg": 4.23}, "neighbours": {"Ba": "3 Ag (1 at 3.33 and 2 at 3.48 Å), 1 Mg at 4.23 Å and 1 Ba at 4.32 Å", "Mg": "12 Ba at 4.23 Å [icosahedron]", "Ag": "1 Ag at 2.85 Å and 6 Ba (2 at 3.33 and 4 at 3.48 Å)"}, "lowest_mixture_of_other_formulas": [{"formula": "BaAg", "space_group": "Pnma", "share_of_atoms": 0.632, "formation_energy_eV_per_atom": -0.267, "structure_is_from": "the Materials Project"}, {"formula": "Ba", "share_of_atoms": 0.289}, {"formula": "BaMg2", "space_group": "P6_3/mmc", "share_of_atoms": 0.079, "formation_energy_eV_per_atom": -0.097, "structure_is_from": "the Materials Project"}], "energy_above_that_mixture_meV_per_atom": 9}, "notes_on_the_results": {"notes": ["The relaxed crystal is itself among the listed phases, one from Alexandria."]}, "run_times": {"relaxation_and_ground_state": ["The learned potential PET-MAD, first guess at the structure, which DFT may not use (19 atoms): 11 s on 4 vCPUs (Intel Xeon).", "r²SCAN single point, 2 runs (19 atoms): 13 s (4×4×4 k-mesh, light settings) and 39 s (3×3×3 k-mesh, spin-polarised) on 4 vCPUs (AMD EPYC).", "r²SCAN single point, 3 runs (spin-polarised, light settings): from 29 s (19 atoms, 4×4×4 k-mesh) to 8.4 min (38 atoms, 32 k-points) on 16 vCPUs (Intel Xeon), summing to 12 min.", "r²SCAN relaxation, 6 runs (spin-polarised): from 53 s (19 atoms, 5×5×5 k-mesh, 2 steps) to 10 min (38 atoms, 108 k-points, 3 steps) on 16 vCPUs (Intel Xeon), summing to 27 min.", "r²SCAN single point with band energies (19 atoms, 6×6×6 k-mesh, bands at 23 k-points, spin-polarised): 85 s on 16 vCPUs (Intel Xeon).", "Together these used 11 vCPU-hours."]}}